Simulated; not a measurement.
{"formula": "Cs3K3CaI8", "space_group": "R-3m", "property": "orbital make-up of the electronic states", "method": {"name": "r²SCAN+rVV10, with Löwdin's projections of the states", "program": "our DFT code", "known_error": "In our tests on 61 crystals, our DFT code and VASP agreed within 0.05 eV on a centre and 1 point on a share nine times in ten, but another choice of orbitals often changes a share by 10 to 60% of itself, and typically moves a centre by 0.1 eV, or by 0.3 for an early metal's d and 0.7 for a metal's p."}, "notes": ["Our DFT code projects the states on free atoms' orbitals, made orthogonal by Löwdin's method, and our own script averages over energy, so counts and shares are approximate.", "A shell's centre is the mean energy of the middle 80% of its filled states, over all its element's atoms, and its marks are the means around their 10% and 90% points. Its count includes its share of the bonds, so a formally empty shell has one too.", "Energies are from the valence-band top, and states are counted down to −17 eV. A shell may have gaps between its marks, so its centre is a mean and needn't be a level. Weight in a distant band can pull a mark far out, and the centre too.", "The shares of the highest filled and the lowest empty state are means over any states that are degenerate with them. Those within 0.3 eV can differ, since a flatter band nearby can outweigh that state.", "The empty d shell of Ca is projected on for the shares, and not for the counts.", "The empty d shell of Cs isn't projected on, so the other atoms' shares take in part of that weight.", "The d shell of Ca is wide enough to take in part of the neighbours' states, so its weight in the filled states can be too high.", "These states are calculated without spin–orbit coupling, which would split Cs 5p and I 5p.", "The remaining notes are on the crystal's structure and ground state.", "The gap of a halide in r²SCAN+rVV10 is typically 25 to 35% too narrow, by our tests.", "With spin–orbit coupling a gap in r²SCAN+rVV10 is usually too narrow, so it needn't be nearer the real one than the gap without."], "caution": "Some of these results are doubtful; see the notes after them.", "values": {"filled_shells": {"Cs 5p": {"electrons_per_atom": 6.0, "centre_eV": -7.0, "lower_mark_eV": -7.1, "upper_mark_eV": -6.9}, "K 3p": {"electrons_per_atom": 6.0, "centre_eV": -12.27, "lower_mark_eV": -12.3, "upper_mark_eV": -12.2}, "I 5p": {"electrons_per_atom": 5.7, "centre_eV": -0.59, "lower_mark_eV": -1.2, "upper_mark_eV": -0.2}}, "shares_within_0.3_eV_of_the_valence_band_top_percent": {"I 5p": 98, "the rest": 2}, "shares_within_0.3_eV_of_the_conduction_band_bottom_percent": {"I 5p": 3, "Ca 3d": 1, "the rest": 96}, "shares_of_the_highest_filled_state_percent": {"I 5p": 99, "the rest": 1}, "shares_of_the_lowest_empty_state_percent": {"I 5p": 1, "the rest": 99}}, "structure": {"cell": {"a": 10.008, "c": 26.441}, "sites": [["Cs", "9d", 0.5, 0, 0.5], ["K", "9e", 0.5, 0, 0], ["Ca", "3a", 0, 0, 0], ["I", "6c", 0, 0, 0.2591], ["I", "18h", 0.1509, 0.8491, 0.0677]], "relaxed_in": "r²SCAN+rVV10", "starting_structure": "a calculated one from the Alexandria database"}, "ground_state": {"method": "r²SCAN+rVV10", "program": "our DFT code", "energy_above_hull_meV_per_atom": 38, "magnetic_order": "none"}, "notes_on_the_results": {"notes": ["The highest energy at which Cs 5p holds most of the states is −6.90 eV, and the next band begins 5.20 eV above that. The highest energy at which K 3p holds most of the states is −12.20 eV, and the next band begins 1.20 eV above that.", "The rest of the states lies in shells that aren't named, such as most elements' outer s, or in no orbital, as between the atoms. At the conduction-band bottom it is so large that the named shells are a poor description. Most metals' empty p shells aren't projected on, so their neighbours' counts and shares take in part of that weight."]}, "run_times": {"this_property": ["Our DFT code, r²SCAN+rVV10 single point with density of states, 2 runs (15 atoms, 3×3×3 k-mesh, 7×7×7 k-mesh for the density of states): 62 to 76 s each on 16 vCPUs (Intel Xeon).", "Of these, the runs added for the analysis of the shells (methods run: r²SCAN+rVV10) used 20 vCPU-minutes.", "Of these, the runs added for the analysis of the band edges (methods run: r²SCAN+rVV10) used 17 vCPU-minutes.", "A calculation may also rest on runs that weren't added for it."]}}